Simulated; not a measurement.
{"formula": "CaNbO3", "space_group": "R3c", "property": "electric field gradients and quadrupole couplings", "method": {"name": "r²SCAN", "program": "dft", "known_error": "In our tests on 74 crystals, none a known magnet or with a U, 83 quadrupole couplings lay typically 10% from the measured ones, but small ones can be far off, and in four salts with nearly degenerate d orbitals Fe's Mössbauer splittings were mostly 1.6 to 3 times too large."}, "notes": ["The gradients are for atoms at rest. Vzz is the tensor's principal value of largest size. A coupling is the size of eQVzz/h, for the isotope's tabulated quadrupole moment Q (Stone, IAEA, INDC(NDS)-0833, 2021).", "The remaining notes are on the crystal's structure and ground state.", "Without a U, r²SCAN can turn an insulating oxide or halide with moments into a metal.", "r²SCAN can give a metal moments that are too large, or that the real one lacks, and can choose the wrong order."], "caution": "Some of these results are doubtful; see the notes after them.", "values": {"sites": {"Ca": {"Vzz_1e21_V_per_m2": 2.99, "asymmetry": 0.0, "isotope": "43Ca", "quadrupole_coupling_size_MHz": 2.95, "highest_NQR_line_MHz": 0.633}, "Nb": {"Vzz_1e21_V_per_m2": 0.7, "asymmetry": 0.0, "Vzz_axis": "along c", "isotope": "93Nb", "quadrupole_coupling_size_MHz": 5.39, "highest_NQR_line_MHz": 0.899}, "O": {"Vzz_1e21_V_per_m2": 0.93, "asymmetry": 0.85, "isotope": "17O", "quadrupole_coupling_size_MHz": 0.573, "highest_NQR_line_MHz": 0.155}}}, "structure": {"cell": {"a": 5.6, "c": 13.708}, "sites": [["Ca", "6a", 0, 0, 0], ["Nb", "6a", 0, 0, 0.2358], ["O", "18b", 0.0898, 0.3376, 0.3162]], "relaxed_in": "r²SCAN", "starting_structure": "a calculated one from the Open Quantum Materials Database"}, "ground_state": {"method": "r²SCAN", "program": "dft", "energy_above_hull_meV_per_atom": 84, "magnetic_order": "ferromagnetic", "kind_of_order_is_decided_in_this_method": false}, "notes_on_the_results": {"notes": ["The run for the nuclei lost most of the crystal's weak moments, so its values aren't those of the magnetic state.", "At Nb, a coarser mesh of k-points changes the gradient by 6%.", "By Löwdin's projections, Nb's d orbitals hold 3.38 electrons, and dxy + dx²−y² − (dxz + dyz)/2 − dz² is −0.08, with z along the axis of Vzz. These counts move charge from anions to cations, so they compare only between sites with like neighbours, and to about 0.03 electron. A positive imbalance makes Vzz more positive, but uneven p orbitals, which aren't counted, often outweigh it.", "At Ca and O, a coarser mesh of k-points may change the gradient by up to a quarter, or by 0.04 × 10²¹ V/m² where it is small.", "Where the asymmetry is near 1, Vzz's sign and axis say little.", "The remaining notes are on the crystal's structure and ground state.", "Another structure of this formula, one from the Materials Project in space group Pnma, lies 23 meV per atom below the crystal.", "The magnetic order is undecided, since a rougher run with opposed spins, which are slight within the atomic spheres, ended near or below parallel spins and wasn't followed up."]}, "run_times": {"this_property": ["r²SCAN single point with electric field gradients, 2 runs (10 atoms, spin-polarised): 58 s (12×12×12 k-mesh) and 88 s (15×15×15 k-mesh) on 16 vCPUs (AMD EPYC).", "r²SCAN single point (10 atoms, 9×9×9 k-mesh, spin-polarised): 34 s on 16 vCPUs (AMD EPYC).", "Together these used 48 vCPU-minutes."]}}